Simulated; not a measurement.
{"formula": "Cs2TlVOF5", "space_group": "I4mm", "property": "orbital make-up of the electronic states", "method": {"name": "r²SCAN+U (U = 1 eV on V), with Löwdin's projections of the states", "program": "our DFT code", "known_error": "In our tests on eleven compounds of Cr to Ni, VASP's U, which acts on other orbitals than our DFT code's, gave the d states 1 to 9 points more of the valence edge, in one made the lowest empty state another band's, and moved the d states' centre up by up to 0.4 eV and the anion's p down by up to 0.6 in the five where those were compared, while another choice of orbitals often changes a share by 10 to 60% of itself."}, "notes": ["Our DFT code projects the states on free atoms' orbitals, made orthogonal by Löwdin's method, and our own script averages over energy, so counts and shares are approximate.", "A shell's centre is the mean energy of the middle 80% of its filled states, over all its element's atoms, and its marks are the means around their 10% and 90% points. Its count includes its share of the bonds, so a formally empty shell has one too.", "What a shell has below the lowest energy that is counted, as in the 2s bands of N, O and F, is left out, so its count can be short.", "Energies are from the valence-band top, and states are counted down to −12 eV, or −17 for Cs 5p and Tl 6s. A shell may have gaps between its marks, so its centre is a mean and needn't be a level. Weight in a distant band can pull a mark far out, and the centre too.", "The U lowers the filled states of the shell that it acts on and raises the empty ones, so these figures depend on its size.", "The shares of the highest filled and the lowest empty state are means over any states that are degenerate with them. Those within 0.3 eV can differ, since a flatter band nearby can outweigh that state.", "The rest of the states lies in shells that aren't named, such as most elements' outer s, or in no orbital, as between the atoms. Most metals' empty p shells aren't projected on, so their neighbours' counts and shares take in part of that weight.", "The empty d shell of Cs isn't projected on, so the other atoms' shares take in part of that weight.", "These states are calculated without spin–orbit coupling, which would split Cs 5p and Tl 6p.", "The remaining notes are on the crystal's structure and ground state.", "In our tests on five chlorides and bromides, the gap in r²SCAN with a U was up to 1.5 eV too narrow. We have tested no fluoride, whose gap may be several eV too narrow.", "r²SCAN+U can choose the wrong magnetic order, or give one to a crystal that really has none.", "A U can give moments to a compound with one d electron that really has none, as it does the metal SrVO₃, and VO₂, whose ions really pair."], "caution": "The crystal's structure or ground state is in some doubt; see the notes after the results.", "structure": {"cell": {"a": 6.519, "c": 9.096}, "sites": [["Cs", "4b", 0, 0.5, 0], ["Tl", "2a", 0, 0, 0.2506], ["V", "2a", 0, 0, 0.7631], ["O", "2a", 0, 0, 0.9438], ["F", "2a", 0, 0, 0.5397], ["F", "8c", 0.2096, 0.2096, 0.7392]], "relaxed_in": "r²SCAN+U (U = 1 eV on V)", "starting_structure": "a calculated one from the Open Quantum Materials Database"}, "values": {"filled_shells": {"Cs 5p": {"electrons_per_atom": 5.9, "centre_eV": -7.53, "lower_mark_eV": -7.8, "upper_mark_eV": -6.6}, "Tl 6s": {"electrons_per_atom": 1.8, "centre_eV": -3.36, "lower_mark_eV": -6.3, "upper_mark_eV": -1.5}, "Tl 6p": {"electrons_per_atom": 0.5, "centre_eV": -5.21, "lower_mark_eV": -7.7, "upper_mark_eV": -3.1}, "V 3d": {"electrons_per_atom": 2.9, "centre_eV": -3.26, "lower_mark_eV": -5.4, "upper_mark_eV": 0.0}, "O 2p": {"electrons_per_atom": 4.7, "centre_eV": -3.04, "lower_mark_eV": -4.8, "upper_mark_eV": -2.3}, "F 2p": {"electrons_per_atom": 5.7, "centre_eV": -4.04, "lower_mark_eV": -5.4, "upper_mark_eV": -2.8}}, "shares_within_0.3_eV_of_the_valence_band_top_percent": {"V 3d": 78, "F 2p": 20, "the rest": 2}, "shares_within_0.3_eV_of_the_conduction_band_bottom_percent": {"V 3d": 70, "O 2p": 18, "F 2p": 5, "Tl 6p": 2, "the rest": 4}, "shares_of_the_highest_filled_state_percent": {"V 3d": 78, "F 2p": 20, "the rest": 2}, "shares_of_the_lowest_empty_state_percent": {"V 3d": 70, "O 2p": 17, "F 2p": 5, "Tl 6p": 2, "the rest": 6}, "other_spins_edge_below_the_valence_band_top_eV": 1.32, "other_spins_edge_above_the_conduction_band_bottom_eV": 0.76, "top_and_bottom_have_opposite_spins": false}, "ground_state": {"method": "r²SCAN+U", "program": "our DFT code", "energy_above_hull_meV_per_atom": 0, "magnetic_order": "ferromagnetic", "kind_of_order_is_decided_in_this_method": false}, "notes_on_the_results": {"notes": ["The highest energy at which Cs 5p holds most of the states is −7.20 eV, and the next band begins 0.75 eV above that.", "The remaining notes are on the crystal's structure and ground state.", "The magnetic order is undecided, since the lowest states are too close to rank with confidence.", "The electrons with a U may settle in several states, and this is the lowest that a search found in this cell."]}, "run_times": {"this_property": ["Our DFT code, r²SCAN+U single point with density of states (10 atoms, 6×6×6 k-mesh, 12×12×12 k-mesh for the density of states, spin-polarised): 75 s on 16 vCPUs (Intel Xeon)."]}}